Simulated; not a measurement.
{"series": "Wet etching of Si(SiH₃)(SnH₃)(OH)–H, with 3 further water molecules", "what_changes": "the etchant", "about": "These values are gathered from the members' own records, and the series may have further members that aren't given here. A pair of members is compared in the methods that have both. The methods disagree on it if two put it in opposite orders, each by more than any stated margin, and it's otherwise too close to tell if one is within that margin. Signs are counted likewise. A percentage is null where the mean size is within the margin. Agreement between methods doesn't show that they're right.", "quantities": [{"quantity": "the free-energy barrier at 25 °C, in kJ/mol, as the largest rise from the separate reactants, their complex or an intermediate", "methods_and_checks": ["Each cluster is a free molecule, whose name gives the bond that breaks after a dash, or as atoms 1 and 2 of its SMILES, and one step's rate isn't a film's etch rate. The functionals' values are def2-TZVPD single points by PySCF 2.15.1, in SMD water unless another continuum is named, on B3LYP-D4's structures, which a learned potential proposed, and with B3LYP-D4's vibrations. Any CCSD(T) is Psi4 1.11's DLPNO, with MP2's correction to the basis limit and ωB97M-V's solvation. The separate reactants are the cluster alone, and the etchant with its waters, each at 1 mol/L but for water, which is pure. Every method's barrier is along the path whose top is the lowest found by ωB97M-V, though it may start from a minimum beside that path, and every method's highest free energy is on that same path, which needn't be the lowest by the other methods. These calculations missed their check against measurements. ωB97M-V's barriers are 13 kJ/mol (17%) off on average for molecules in water, and order 49 of 53 clearly different pairs rightly, but its differences are about as far off as the measured ones are large. Against films' etch rates it's 27 kJ/mol (30%) off for Si, Ge and their compounds, and 44 (54%) too low for metals' oxides. It orders only 24 of 35 clear pairs of films rightly, and wrongly makes nitride faster than silica in dilute HF, and Ge slower than Si in H₂O₂.", {"for": ["OH⁻"], "about": "Water's own path also runs in such a bath, so a barrier above water's doesn't mean that this etchant slows the step."}, {"for": ["H₂O₂, as an oxidant", "HO₂⁻, as an oxidant", "peracetic acid, as an oxidant"], "about": "In our oxidations by peroxides, ωB97M-V is on average 14 kJ/mol (about 12% of the barrier) above CCSD(T) at 100 highest saddles whose O–O is over 1.7 Å, by up to 49, but on average level with it at 292 shorter ones. So a barrier with a long O–O is probably too high, and its choice between two mechanisms with unlike O–O lengths is unreliable."}, {"for": ["H₂O₂, as an oxidant", "HO₂⁻, as an oxidant", "peracetic acid, as an oxidant"], "about": "The products' complex is the lowest oxidised form that was found, which may lie further steps beyond the last saddle."}], "members": [{"member": "water", "note": "Direct. Its record lists a doubt.", "ωB97M-V": 113.3, "PBE0-D3(BJ)": 101.3, "r²SCAN-D4": 89.1, "LC-ωPBE-D3(BJ)": 113.2, "ωB97M-V in C-PCM": 117.7}, {"member": "OH⁻", "note": "Associative.", "ωB97M-V": 55.3, "PBE0-D3(BJ)": 60.9, "r²SCAN-D4": 55.4, "LC-ωPBE-D3(BJ)": 59.8, "ωB97M-V in C-PCM": 46.4}, {"member": "HF", "note": "Associative.", "ωB97M-V": 67.4, "PBE0-D3(BJ)": 60.5, "r²SCAN-D4": 52.3, "LC-ωPBE-D3(BJ)": 70.0, "ωB97M-V in C-PCM": 74.4}, {"member": "F⁻", "note": "Associative.", "ωB97M-V": 88.1, "PBE0-D3(BJ)": 78.6, "r²SCAN-D4": 63.9, "LC-ωPBE-D3(BJ)": 94.9, "ωB97M-V in C-PCM": 79.6}, {"member": "HF₂⁻", "note": "Associative.", "ωB97M-V": 65.5, "PBE0-D3(BJ)": 69.2, "r²SCAN-D4": 57.7, "LC-ωPBE-D3(BJ)": 76.2, "ωB97M-V in C-PCM": 62.9}, {"member": "H₂O₂, as an oxidant", "note": "Oxidation in one step. Its record lists a doubt.", "ωB97M-V": 135.2, "PBE0-D3(BJ)": 124.9, "LC-ωPBE-D3(BJ)": 155.3, "ωB97M-V in C-PCM": 141.1}, {"member": "HO₂⁻, as an oxidant", "note": "Oxidation in several steps.", "ωB97M-V": 75.9, "PBE0-D3(BJ)": 57.2, "r²SCAN-D4": 35.9, "LC-ωPBE-D3(BJ)": 103.6, "ωB97M-V in C-PCM": 76.9}, {"member": "peracetic acid, as an oxidant", "note": "Oxidation in several steps.", "ωB97M-V": 99.8, "PBE0-D3(BJ)": 81.7, "r²SCAN-D4": 60.5, "LC-ωPBE-D3(BJ)": 115.3, "ωB97M-V in C-PCM": 109.2}]}, {"quantity": "the path's highest free energy above the separate reactants at 25 °C, in kJ/mol", "methods_and_checks": ["Each cluster is a free molecule, whose name gives the bond that breaks after a dash, or as atoms 1 and 2 of its SMILES, and one step's rate isn't a film's etch rate. The functionals' values are def2-TZVPD single points by PySCF 2.15.1, in SMD water unless another continuum is named, on B3LYP-D4's structures, which a learned potential proposed, and with B3LYP-D4's vibrations. Any CCSD(T) is Psi4 1.11's DLPNO, with MP2's correction to the basis limit and ωB97M-V's solvation. The separate reactants are the cluster alone, and the etchant with its waters, each at 1 mol/L but for water, which is pure. Every method's barrier is along the path whose top is the lowest found by ωB97M-V, though it may start from a minimum beside that path, and every method's highest free energy is on that same path, which needn't be the lowest by the other methods. These calculations missed their check against measurements. ωB97M-V's barriers are 13 kJ/mol (17%) off on average for molecules in water, and order 49 of 53 clearly different pairs rightly, but its differences are about as far off as the measured ones are large. Against films' etch rates it's 27 kJ/mol (30%) off for Si, Ge and their compounds, and 44 (54%) too low for metals' oxides. It orders only 24 of 35 clear pairs of films rightly, and wrongly makes nitride faster than silica in dilute HF, and Ge slower than Si in H₂O₂.", {"for": ["OH⁻"], "about": "Water's own path also runs in such a bath, so a barrier above water's doesn't mean that this etchant slows the step."}, {"for": ["H₂O₂, as an oxidant", "HO₂⁻, as an oxidant", "peracetic acid, as an oxidant"], "about": "In our oxidations by peroxides, ωB97M-V is on average 14 kJ/mol (about 12% of the barrier) above CCSD(T) at 100 highest saddles whose O–O is over 1.7 Å, by up to 49, but on average level with it at 292 shorter ones. So a barrier with a long O–O is probably too high, and its choice between two mechanisms with unlike O–O lengths is unreliable."}, {"for": ["H₂O₂, as an oxidant", "HO₂⁻, as an oxidant", "peracetic acid, as an oxidant"], "about": "The products' complex is the lowest oxidised form that was found, which may lie further steps beyond the last saddle."}], "members": [{"member": "water", "ωB97M-V": 113.3, "PBE0-D3(BJ)": 101.3, "r²SCAN-D4": 89.1, "LC-ωPBE-D3(BJ)": 113.2, "ωB97M-V in C-PCM": 117.7}, {"member": "OH⁻", "ωB97M-V": 37.7, "PBE0-D3(BJ)": 41.9, "r²SCAN-D4": 33.4, "LC-ωPBE-D3(BJ)": 46.8, "ωB97M-V in C-PCM": 28.3}, {"member": "HF", "ωB97M-V": 67.4, "PBE0-D3(BJ)": 60.5, "r²SCAN-D4": 52.3, "LC-ωPBE-D3(BJ)": 70.0, "ωB97M-V in C-PCM": 74.4}, {"member": "F⁻", "ωB97M-V": 88.1, "PBE0-D3(BJ)": 78.6, "r²SCAN-D4": 63.9, "LC-ωPBE-D3(BJ)": 94.9, "ωB97M-V in C-PCM": 79.6}, {"member": "HF₂⁻", "ωB97M-V": 65.5, "PBE0-D3(BJ)": 69.2, "r²SCAN-D4": 57.7, "LC-ωPBE-D3(BJ)": 76.2, "ωB97M-V in C-PCM": 62.9}, {"member": "H₂O₂, as an oxidant", "ωB97M-V": 135.2, "PBE0-D3(BJ)": 124.9, "LC-ωPBE-D3(BJ)": 155.3, "ωB97M-V in C-PCM": 141.1}, {"member": "HO₂⁻, as an oxidant", "ωB97M-V": 75.9, "PBE0-D3(BJ)": 57.2, "r²SCAN-D4": 32.3, "LC-ωPBE-D3(BJ)": 103.6, "ωB97M-V in C-PCM": 71.2}, {"member": "peracetic acid, as an oxidant", "ωB97M-V": 99.8, "PBE0-D3(BJ)": 81.7, "r²SCAN-D4": 60.5, "LC-ωPBE-D3(BJ)": 115.3, "ωB97M-V in C-PCM": 109.2}]}, {"quantity": "the free energy of the whole reaction with the neutral reagent, between separate molecules with no explicit water at 25 °C, in kJ/mol", "methods_and_checks": ["Each cluster is a free molecule, whose name gives the bond that breaks after a dash, or as atoms 1 and 2 of its SMILES, and one step's rate isn't a film's etch rate. The functionals' values are def2-TZVPD single points by PySCF 2.15.1, in SMD water unless another continuum is named, on B3LYP-D4's structures, which a learned potential proposed, and with B3LYP-D4's vibrations. Any CCSD(T) is Psi4 1.11's DLPNO, with MP2's correction to the basis limit and ωB97M-V's solvation. The separate reactants are the cluster alone, and the etchant with its waters, each at 1 mol/L but for water, which is pure.", "Against eight measured equilibria, ωB97M-V's net reactions are 28 kJ/mol (109%) too favourable for the four in which HF replaces a borate's OH, and 6 (47%) off on average for the rest.", {"for": ["HF"], "about": "Against the NBS tables (Wagman et al., J. Phys. Chem. Ref. Data 11, Suppl. 2, 1982), ωB97M-V in SMD hydrates a lone HF 14 kJ/mol (43%) too weakly, and a water 4 kJ/mol (16%) too strongly, which by itself makes the side with HF too high."}], "members": [{"member": "water", "ωB97M-V": -74.1, "PBE0-D3(BJ)": -65.3, "r²SCAN-D4": -77.3, "LC-ωPBE-D3(BJ)": -69.8, "CCSD(T)": -71.7, "ωB97M-V in C-PCM": -81.7}, {"member": "HF", "ωB97M-V": -108.0, "PBE0-D3(BJ)": -96.8, "r²SCAN-D4": -112.2, "LC-ωPBE-D3(BJ)": -102.0, "CCSD(T)": -104.6, "ωB97M-V in C-PCM": -111.5}, {"member": "H₂O₂, as an oxidant", "ωB97M-V": -431.6, "PBE0-D3(BJ)": -423.5, "r²SCAN-D4": -426.5, "LC-ωPBE-D3(BJ)": -431.8, "CCSD(T)": -442.1, "ωB97M-V in C-PCM": -429.3}, {"member": "peracetic acid, as an oxidant", "ωB97M-V": -435.0, "PBE0-D3(BJ)": -424.5, "r²SCAN-D4": -420.4, "LC-ωPBE-D3(BJ)": -436.2, "CCSD(T)": -442.7, "ωB97M-V in C-PCM": -430.7}], "agreement": {"margin": 4.0, "all methods": {"on_each_member's_sign": {"agree": 4, "disagree": 0}, "on_each_pair's_order": {"agree": 5, "disagree": 1}}, "PBE0-D3(BJ) against ωB97M-V": {"on_each_member's_sign": {"agree": 4, "disagree": 0}, "on_each_pair's_order": {"agree": 5, "disagree": 0, "too_close_to_tell": 1}, "mean_difference": 9.65, "mean_absolute_difference_as_percent_of_the_mean_size": 3.7, "mean_absolute_difference_in_changes_between_members_as_percent_of_their_mean_size": 0.8}, "r²SCAN-D4 against ωB97M-V": {"on_each_member's_sign": {"agree": 4, "disagree": 0}, "on_each_pair's_order": {"agree": 5, "disagree": 0, "too_close_to_tell": 1}, "mean_difference": 3.08, "mean_absolute_difference_as_percent_of_the_mean_size": 2.6, "mean_absolute_difference_in_changes_between_members_as_percent_of_their_mean_size": 4.6}, "LC-ωPBE-D3(BJ) against ωB97M-V": {"on_each_member's_sign": {"agree": 4, "disagree": 0}, "on_each_pair's_order": {"agree": 5, "disagree": 0, "too_close_to_tell": 1}, "mean_difference": 2.23, "mean_absolute_difference_as_percent_of_the_mean_size": 1.1, "mean_absolute_difference_in_changes_between_members_as_percent_of_their_mean_size": 1.9}, "CCSD(T) against ωB97M-V": {"on_each_member's_sign": {"agree": 4, "disagree": 0}, "on_each_pair's_order": {"agree": 5, "disagree": 0, "too_close_to_tell": 1}, "mean_difference": -3.1, "mean_absolute_difference_as_percent_of_the_mean_size": 2.3, "mean_absolute_difference_in_changes_between_members_as_percent_of_their_mean_size": 3.7}, "ωB97M-V in C-PCM against ωB97M-V": {"on_each_member's_sign": {"agree": 4, "disagree": 0}, "on_each_pair's_order": {"agree": 5, "disagree": 0, "too_close_to_tell": 1}, "mean_difference": -1.12, "mean_absolute_difference_as_percent_of_the_mean_size": 1.7, "mean_absolute_difference_in_changes_between_members_as_percent_of_their_mean_size": 3.0}}}]}